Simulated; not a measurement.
{"formula": "LuFeO3", "space_group": "Pnma", "property": "the paramagnet's gap, local moments and mass enhancement, from its d electrons' repulsion", "method": {"name": "DFT+DMFT, starting from the crystal as relaxed in r²SCAN+U (U = 2.5 eV on Fe)", "program": "w2dynamics 1.1.5; Quantum ESPRESSO 7.5; TRIQS 4.0.2", "settings": {"double_counting": "following", "bands": "pbesol", "kelvin": 600, "anion_u": true}, "run_in": "PBEsol+DMFT at 600 K", "by_quantity": ["band gap: PBEsol+DMFT at 600 K, paramagnetic"], "in_general": "Dynamical mean-field theory solves open d shells' density–density repulsion by quantum Monte Carlo, without magnetic order, spin–orbit coupling or correlations between atoms. It starts from DFT, with a fixed U lowering anions' p levels. U is from linear response (±0.5 eV), and J 70% of the atom's. Gaps are mostly within 1 eV of measurement (Fe₂O₃'s is nearly doubled), γ within about threefold. Some Mott insulators stay metallic. This calculation starts from PBEsol's bands. In our tests its gaps on r²SCAN's and PBEsol's bands differed by up to about 0.8 eV, either way. On r²SCAN's its γ was lower in 9 of 10 metals, typically by 15%, and so further below measurement in 8. On r²SCAN's bands over a third of the high-spin oxides of Mn, Fe and Co didn't settle, and so got no values. On PBEsol's, the fluoride MnF₂'s gap is 2 to 4 eV too narrow. Quantum ESPRESSO gives the bands and U. TRIQS gives the orbitals and lattice sums, and w2dynamics the Monte Carlo, which TRIQS repeats. Our own scripts run the loop, fit the self-energy, and derive gaps, masses and γ.", "caveats": ["A broad band may give none, though it holds many states. The gap is found from a self-energy that is continued from imaginary frequencies, so gaps that differ by under about 0.4 eV may differ only by noise.", "Hund's coupling, the double counting and the use of a U on anions were chosen here to suit measured gaps, masses and heat capacities, perhaps including this crystal's."]}, "structure": {"cell": {"a": 5.553, "b": 7.588, "c": 5.204}, "sites": [["Lu", "4c", 0.0717, 0.25, 0.478], ["Fe", "4a", 0, 0, 0], ["O", "4c", 0.4519, 0.25, 0.6244], ["O", "8d", 0.1933, 0.5633, 0.6896]], "relaxed_in": "r²SCAN+U (U = 2.5 eV on Fe)", "starting_structure": "a measured one from the Crystallography Open Database"}, "values": {"paramagnet's_state_by_DMFT_(insulator_semimetal_bad_metal_damped_metal_or_Fermi_liquid)": "insulator", "paramagnet's_gap_by_DMFT_in_eV": 3.3, "magnetic_ions'_share_of_the_states_at_the_poorer_edge_of_the_gap_by_DMFT_taken_as_0_if_there_is_no_gap_or_a_wide_band_sets_it_in_%": 41, "mass_enhancement_by_DMFT": null, "electronic_heat_capacity_coefficient_γ_by_DMFT_per_formula_unit_in_mJ/(mol_K²)": null, "paramagnet's_largest_lasting_local_moment_along_one_axis_by_DMFT_in_μB": 4.7, "largest_instantaneous_local_moment_along_one_axis_by_DMFT_in_μB": 4.69}, "notes_on_the_results": {"notes": ["The paramagnet is an insulator, with a gap of 3.3 eV, where the bands have none. In their nearest 0.5 eV, the main bodies of states are 41% Fe d on the filled side and 93% Fe d on the empty one.", "Fe's d shell holds 5.31 electrons with its share of the bonds (6.16 in the bands), and that number fluctuates by ±0.52. Electrons in each orbital, lowest level first: t₂g 1.03; t₂g 1.03; t₂g 1.03; eg 1.11; eg 1.11.", "Fe's moment is 4.69 μB at any instant, as a root mean square along one axis, and 4.66 μB of that lasts rather than being screened. Its d states peak at about −4.3, −2.3, +2.0 and +2.6 eV from the middle of the gap. Peaks that lie over 1 eV away are rough, and may merge. A broad band may give none, though it holds many states. The gap is found from a self-energy that is continued from imaginary frequencies, so gaps that differ by under about 0.4 eV may differ only by noise."]}, "run_times": {"this_calculation": ["Quantum ESPRESSO, DFPT@PBEsol linear-response Hubbard U with its ground state (20 atoms, 1 perturbed atom, coarse k- and q-meshes): 25 min on 16 vCPUs (AMD EPYC)."]}}